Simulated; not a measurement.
{"formula": "CuGa2AsS2", "space_group": "I-4m2", "property": "point defect", "of": {"defect": "C on As's site"}, "method": {"name": "r²SCAN supercell at one k-point, searched from several starting structures in PBEsol, corrected for its size, and set against HSE06's band edges", "program": "VASP 6.6.1, with our DFT code for the band edges and the permittivity, and pydefect 0.10.1 for the correction", "known_error": "Twenty-four acceptors' levels were 0.26 eV from measured ones on average, and mostly too deep; formation energies were 0.5 eV off for Schottky and Frenkel pairs, nearly all in halides, and a like calculation of neutral oxygen vacancies was 0.8 eV off."}, "notes": ["Charges from +1 to −1 were calculated, in a supercell of 54 atoms whose images lie 11.5 Å apart. There, at one mean-value k-point, away from Γ, VASP relaxed eight defect structures with PBEsol, and then, with r²SCAN, the best at each charge that the defect held. A relaxation stops, often at its first step in the second functional, once it is predicted to gain under 4 meV more in the first or 8 meV in the second, and that gain is counted. One that runs out of steps may have up to 50 meV left. The size correction (after Kumagai and Oba) uses a static permittivity of 9.9 to 11.4 by axis, from our DFT code's perturbation theory with r²SCAN. That functional gives this crystal a direct gap of only 0.40 eV, so the permittivity is a rough one, from a coarse k-mesh that avoids the points of high symmetry.", "Only the nearest neighbours are listed, so longer bonds may be left out.", "The remaining notes are on the crystal's structure and ground state.", "r²SCAN puts Cu's and Ag's filled d levels too high, so such a compound's gap is typically 0.6 to 1.1 eV too narrow, and can close."], "caution": "Some of these results are doubtful; see the notes after them.", "values": {"host_band_gap_eV": 1.16, "stable_charges": [0, -1], "transition_levels": [{"charges": "0/-1", "above_valence_band_eV": 0.07, "below_conduction_band_eV": 1.09, "kind": "shallow acceptor"}], "formation_energy_with_fermi_level_at_valence_band_top_eV": {"0": 1.66, "-1": 1.74}, "formation_energy_with_fermi_level_in_mid_gap_eV": 1.15, "growth_for_these_energies": {"favours_the_defect": "most", "chemical_potentials_from_elements_at_0_K_eV": {"C": 0.0, "As": -0.61}, "in_equilibrium_with": ["the phases into which the crystal would decompose, in its place", "elemental C", "solid GaAs from the Materials Project", "solid CuGaS₂ from the Materials Project", "solid Cu₃Ga from the Materials Project", "solid GaS from the Materials Project"]}}, "structure": {"cell": {"a": 3.841, "c": 16.24}, "sites": [["Cu", "2a", 0, 0, 0], ["Ga", "4e", 0, 0, 0.3393], ["As", "2c", 0, 0.5, 0.25], ["S", "4f", 0, 0.5, 0.5782]], "relaxed_in": "r²SCAN", "starting_structure": "a calculated one, made by putting other elements into a structure from the Materials Project or the Crystallography Open Database and relaxing it with the learned potential PET-OMat"}, "ground_state": {"method": "r²SCAN", "program": "our DFT code", "energy_above_hull_meV_per_atom": 39, "magnetic_order": "none"}, "notes_on_the_results": {"notes": ["Aligned by the mean electrostatic potential, HSE06's valence-band top lies 0.57 eV below r²SCAN's, and its conduction-band bottom 0.19 eV above r²SCAN's, whose gap is 0.40 eV with the supercell's settings. Unless it is said below, a deep level stays put while those edges move, so its depth changes by that edge's shift.", "The level (0/−1) is shallow: no deeper state of its hole was found by a search that began in PBEsol, and a hydrogen-like model with a calculated band mass of 0.64 free-electron masses binds it by roughly 0.073 eV.", "At a charge of −1, it has 4 Ga at 2.03 Å, where As had 4 Ga at 2.41 Å.", "These energies put the crystal 39 meV per atom above its competing phases of other formulas, so it is taken as level with them, which narrows the chemical potentials' range or fixes them."]}, "run_times": {"this_property": ["Our DFT code, r²SCAN single point (6 atoms, 72 k-points): 6 s on 4 vCPUs (AMD EPYC).", "Our DFT code, HSE06 single point (6 atoms, 147 k-points): 26 s on 16 vCPUs (AMD EPYC).", "Our DFT code, r²SCAN single point with band energies (6 atoms, 144 k-points, bands at 4 k-points): 7 s on 4 vCPUs (AMD EPYC).", "Our DFT code, r²SCAN DFPT permittivity and Born charges with their ground state (6 atoms, 64 k-points): 2.8 min on 4 vCPUs (AMD EPYC).", "Our DFT code, r²SCAN DFPT Γ-point phonons with their ground state (6 atoms, 64 k-points): 12 min on 4 vCPUs (AMD EPYC).", "pydefect, finite-size charge corrections, 7 runs: 2 to 3 s each on 4 vCPUs (AMD EPYC), summing to 15 s.", "Its runs, timed or not, include those on the perfect crystal, and any on an element, but not those behind its hull of competing phases."]}}